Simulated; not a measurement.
{"formula": "KClF", "space_group": "I4/mmm", "property": "spin–orbit splittings at the band edges", "method": {"name": "r²SCAN with spin–orbit coupling", "program": "dft", "known_error": "In our tests on 11 semiconductors with no atom heavier than tellurium, r²SCAN's split-off energies were typically 5% under the measured ones (in Carrier and Wei, arXiv:cond-mat/0403409), while its gaps are usually too narrow, and its spin splittings have had only one test against measurement (Sakano et al., arXiv:1205.3005)."}, "notes": ["The bands, and so the gap, were made self-consistent with spin–orbit coupling, with no atom moved.", "The crystal has an inversion, which with time reversal keeps every level twofold, so no band's spins are split.", "Coordinates of k are in the reciprocal axes of the conventional cell.", "The remaining notes are on the crystal's structure and ground state.", "The gap of a halide in r²SCAN is typically 25 to 35% too narrow, by our tests."], "structure": {"cell": {"a": 3.765, "c": 18.482}, "sites": [["K", "4e", 0, 0, 0.1718], ["Cl", "4e", 0, 0, 0.4437], ["F", "4e", 0, 0, 0.3131]], "relaxed_in": "r²SCAN", "starting_structure": "a calculated one, made by putting other elements into a structure from the Materials Project or the Crystallography Open Database and relaxing it with the learned potential PET-OMat"}, "values": {"r²SCAN_gap_without_the_coupling_eV": 3.16, "r²SCAN_gap_with_the_coupling_eV": 3.16, "valence_top_at": "near k = (0.5, 0, 0)", "conduction_bottom_at": "zone-boundary point k = (0, 0, 1)", "valence_spin_splitting_meV": 0, "valence_spin_splitting_coefficient_α_eV_Å": 0, "conduction_spin_splitting_meV": 0, "conduction_spin_splitting_coefficient_α_eV_Å": 0}, "ground_state": {"method": "r²SCAN", "program": "dft", "energy_above_hull_meV_per_atom": 0, "magnetic_order": "none"}, "notes_on_the_results": {"notes": ["Without the coupling, neither edge is a threefold level that lies clear of the other bands, so no split-off energy is given."]}, "run_times": {"this_property": ["r²SCAN+SOC single point with band energies (6 atoms, 72 k-points, with a search for the band edges over many further k-points): 5 s on 16 vCPUs (Intel Xeon)."]}}